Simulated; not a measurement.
{"formula": "SrBiSe2F", "space_group": "P4/nmm", "property": "electronic permittivity and Born charges", "method": {"name": "HSE06 perturbation theory, with the ions held, on the structure from r²SCAN+rVV10", "program": "dft", "known_error": "In our tests of HSE06 on 19 crystals without moments, the electronic permittivity was typically 2% from the measured one, and at worst 35% too low."}, "notes": ["The remaining notes are on the crystal's structure and ground state.", "The ground state's two gaps alone don't show whether spin–orbit coupling has inverted the bands.", "Without spin–orbit coupling, the gap in r²SCAN+rVV10 of a compound of Pb, Bi or Po can be far wider than the real one, as it is in PbTe and Bi₂Te₃.", "With spin–orbit coupling a gap in r²SCAN+rVV10 is usually too narrow, unless the bands are inverted, so it needn't be nearer the real one than the gap without."], "caution": "Some of these results are doubtful; see the notes after them.", "structure": {"origin_choice": 2, "cell": {"a": 4.143, "c": 14.498}, "sites": [["Sr", "2c", 0.25, 0.25, 0.0959], ["Bi", "2c", 0.25, 0.25, 0.6334], ["Se", "2c", 0.25, 0.25, 0.396], ["Se", "2c", 0.25, 0.25, 0.8141], ["F", "2a", 0.75, 0.25, 0]], "relaxed_in": "r²SCAN+rVV10", "starting_structure": "a calculated one, made by putting other elements into a structure from the Materials Project or the Crystallography Open Database and relaxing it with the learned potential PET-OMat"}, "values": {"electronic_permittivity": null, "refractive_index": null, "principal_refractive_indices": null, "birefringence": null, "reflectance_below_the_gap": null, "electronic_polarisability_Å3_per_formula_unit": null, "electronic_permittivity_tensor": null, "born_charges_e": null}, "ground_state": {"method": "r²SCAN+rVV10", "program": "dft", "energy_above_hull_meV_per_atom": 7, "magnetic_order": "none"}, "notes_on_the_results": {"notes": ["Those differ slightly, which adds to the error of any difference between the runs, and can by itself fail a check.", "The numbers that follow are only as calculated, and are too unsure to count as results. The response to a field didn't converge with the k-points of our usual mesh, and no finer one was run.", "Electronic permittivity ε∞, with the ions held: 13.30 in the plane of a and b and 5.41 along c, with a mean of 10.67. Well below the gap and above the vibrations, the mean gives a refractive index of 3.266, and the birefringence is 1.321, with the lower index for a field along c.", "Born charges in e, as means over directions: Sr +2.99 (principal values +2.52, +2.52 and +3.92), Bi +6.18 (principal values +2.62, +7.96 and +7.96), Se1 −5.68 (principal values −8.00, −8.00 and −1.05), Se2 −1.64 (principal values −2.53, −1.19 and −1.19), F −1.85 (principal values −2.95, −1.29 and −1.29).", "Where the gap without exact exchange is narrow or closed, as it is here, HSE06's electronic permittivity can be far off.", "Spin–orbit coupling more than halves the gap in r²SCAN+rVV10, so these values, which leave it out, may be far off.", "The structure's stability wasn't tested in HSE06. In r²SCAN+rVV10 a vibration at Γ is imaginary, at 33i cm⁻¹."]}, "run_times": {"this_property": ["HSE06 single point (10 atoms, 32 k-points): 16 s on 16 vCPUs (AMD EPYC).", "HSE06 DFPT permittivity and Born charges with their ground state (10 atoms, 32 k-points): 6.8 min on 16 vCPUs (AMD EPYC).", "r²SCAN DFPT permittivity and Born charges with their ground state (10 atoms, 32 k-points): 1.9 min on 4 vCPUs (AMD EPYC).", "r²SCAN DFPT permittivity and Born charges with their ground state (10 atoms, 128 k-points, 1,024-point k-mesh for the density and further k-points of its own for the field's response): 62 s on 16 vCPUs (AMD EPYC).", "Together these used 2.3 vCPU-hours."]}}